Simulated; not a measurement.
{"formula": "Ti0.103Zr0.897S2", "space_group": "P-3m1", "property": "random alloy", "of": {"alloy": "Ti1-xZrxS2", "x": 0.897}, "method": {"name": "r²SCAN+rVV10 on a special quasirandom cell of 117 atoms, at 0 K and without the entropy of mixing; the gap is HSE06's without spin–orbit coupling, self-consistent on one k-point, plus what a dense mesh adds in the end members, and with degenerate band edges averaged", "program": "The DFT code, and icet 4.0 for the arrangement", "known_error": "In our tests on 150 semiconductors to which it gave 1 to 4 eV, HSE06 missed the measured gap by 0.3 eV on average, and was up to about 1 eV too narrow in ionic ones."}, "notes": ["A point with no name holds a band edge of an end member, and in the alloy may lie on a valley's slope.", "In our tests two codes' mixing energies differed by up to 1.3 meV per atom, which here would be 0.04 eV in the interaction parameter.", "The cell holds only 4 Ti atoms, so it is a rough stand-in for a random alloy, above all for the bowing.", "The distances are means over each shared site's 6 nearest atoms.", "The formation energy is relative to ω-Zr (lower in r²SCAN+rVV10 than its usual form), ω-Ti (lower in r²SCAN+rVV10 than its usual form) and orthorhombic S₈.", "Our list of phases has no other structure of this formula, so none was compared.", "Coordinates of k are in the reciprocal axes of the conventional cell."], "values": {"band_gap_eV": 1.54, "band_gap_with_spin_orbit_eV": null, "gap_type": "indirect", "valence_top_at": "near k = (0.06, 0.03, 0)", "conduction_bottom_at": "L", "least_direct_gap_at_the_points_calculated_eV": 2.46, "gaps_to_the_conduction_edge_at_other_points_eV": {"near k = (0, 0.35, 0.33)": 1.73}, "bowing_at_this_x_eV": 0.47, "end_members_gaps_in_this_structure_eV": {"TiS2": 0.62, "ZrS2": 1.67}, "mixing_energy_meV_per_atom": 7.0, "interaction_parameter_eV_per_shared_site": 0.229, "formation_energy_eV_per_atom": -1.76, "density_g_per_cm3": 3.71, "volume_Å3_per_atom": 22.49, "volume_above_vegards_law_percent": 0.1, "mean_nearest_neighbour_distances_Å": {"Ti–S": 2.46, "Zr–S": 2.56}}, "structure": {"cell": {"a": 3.649, "c": 5.85}, "sites": [[{"Ti": 0.103, "Zr": 0.897}, "1a", 0, 0, 0], ["S", "2d", "1/3", "2/3", 0.2459]], "relaxed_in": "r²SCAN+rVV10", "starting_structure": "one between the relaxed TiS2 and ZrS2, both begun in the structure of TiS2, which is a measured one from the Crystallography Open Database"}, "ground_state": {"method": "r²SCAN+rVV10", "program": "dft", "energy_above_hull_meV_per_atom": 7}, "notes_on_the_results": {"notes": ["The gap with spin–orbit coupling has no value, since an end member's gap in r²SCAN+rVV10 is too narrow for the coupling's change to be told. Taken as it stands, the coupling's change of 0.00 eV would give 1.54 eV.", "The bowing is of the gap from near k = (0.06, 0.03, 0) to L, which is 0.80 eV in TiS2 and 1.67 in ZrS2.", "The structure is the supercell's average, in TiS2's symmetry, and the atoms lie up to 0.14 Å from its sites. A learned potential took the relaxation's first steps, and DFT finished it."]}, "run_times": {"this_property": ["r²SCAN+rVV10 single point, 9 runs: from 3 s (3 atoms, 243 k-points, light settings) to 25 s (6 atoms, 144 k-points, spin-polarised, light settings) on 4 vCPUs (Intel Xeon), summing to 74 s.", "r²SCAN+rVV10 relaxation, 4 runs (3 atoms): from 10 s (847 k-points, 3 steps) to 51 s (375 k-points, 11 steps) on 4 vCPUs, summing to 94 s.", "r²SCAN+rVV10 relaxation (117 atoms, 2×2×2 k-mesh, 7 steps): 38 min on 16 vCPUs (Intel Xeon).", "r²SCAN+rVV10 single point with band energies, 7 runs (3 atoms): from 3 s (450 k-points, bands at 20 k-points) to 6 s (39 k-points, bands at 6 k-points) on 4 vCPUs, summing to 30 s.", "r²SCAN+rVV10 single point with band energies (117 atoms, 1 k-point, bands at 13 k-points): 12 min on 16 vCPUs (AMD EPYC).", "The learned potential PET-MAD, first guess at the structure, which DFT may not use (3 atoms): 11 s on 4 vCPUs (AMD EPYC).", "The learned potential PET-MAD, relaxations of the shaken end members, with the choice of their supercell (117 atoms): 53 s on 4 vCPUs (AMD EPYC).", "HSE06 single point with band energies, 4 runs (3 atoms, bands at 6 k-points): from 19 s to 30 s (both of those: 39 k-points) on 16 vCPUs, summing to 1.7 min.", "icet and the learned potential PET-MAD, search for a special quasirandom structure, and its relaxation to start DFT from (117 atoms): 68 s on 4 vCPUs (AMD EPYC).", "r²SCAN+rVV10+SOC single point with band energies, 2 runs (3 atoms, 39 k-points, bands at 6 k-points): 16 to 17 s each on 4 vCPUs (Intel Xeon).", "HSE06 single point with unfolded bands (117 atoms, 1 k-point, bands at 4 k-points): 34 min on 32 vCPUs (AMD EPYC).", "Together these used 32 vCPU-hours.", "Its runs, timed or not, include those on its pure end members."]}}